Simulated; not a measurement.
{"step": "Ti(N(CH3)2)2(NH2)Cl2* + H* → Ti(N(CH3)2)2(NH2)Cl* + HCl*", "face": "TiN(100)", "about": "Part of a network of reactions for the thermal atomic layer deposition of TiN on itself. The slab was cut from the crystal at rev-vdW-DF2's lattice (a = 4.230 Å), and is 6.4 Å thick, with its lowest 50% of atoms held and N and Ti outermost. In rev-vdW-DF2 it had the lowest surface energy of 6 endings with the film's own formula, of 6 low-index faces that aren't polar, each in its smallest cell. In rev-vdW-DF2's tests of this slab with Cl, CO and an adatom, a finer k-mesh than the energies' moved an energy of adsorption by up to 0.03 eV (1.4%), a wider cell (where the site was the same) by 0.010 eV (0.5%), and more held layers by 0.12 eV (6.2%), where the percentages are of those energies' mean size. Its low work function can bring the program's warning of density in the vacuum, but 7.5 Å more vacuum moved the energies of NH₃, NH₂ and Br by under 0.001 eV (0.1% of their binding). Vibrations are taken on a rigid slab, so by the reduced mass the stretch of a bond to one of its N, other than H's, can be a quarter or more too low.", "method": "Plane-wave PAW DFT in our DFT code. rev-vdW-DF2 made the structures and vibrations, from starts that learned potentials proposed, and r²SCAN+rVV10, optB88-vdW and RPBE are single points on those structures. optB88-vdW is close kin to rev-vdW-DF2, so their agreement shows little, and RPBE has no dispersion, so it binds large fragments too weakly. A star marks what is adsorbed. Each fragment is alone in its cell on a clean face, where a film that grows is crowded and rough. Energies are electronic, with no zero-point energy unless they say so. The slab is Ti60N60, with its lowest 60 atoms held, in a cell of 1.34 nm² by 25 Å, with a dipole correction. Its k-mesh is 2×2 shifted for structures and 2×2 shifted for energies, which are extrapolated from a Gaussian smearing of 0.2 eV. Each energy had a search for lower electronic states. rev-vdW-DF2's also tested for a magnet, and the other methods have spin only where it found one. Reactants and products are each at their lowest found, and apart, from runs that aren't among those timed here.", "search": "The learned potential PET-MAD began 36 scans and 80 guesses with the bonds half made, and refined the lowest.", "known_errors": ["Against 9 binding energies of H, O and small molecules on Ru, Rh and Ir, derived from measurements, the mean absolute error was 0.33 eV (29% of the mean size) in rev-vdW-DF2, 0.49 (43%) in r²SCAN+rVV10, 0.33 (29%) in optB88-vdW and 0.29 (25%) in RPBE. In rev-vdW-DF2, all of them were too strong. RPBE's error is mostly that of NH₃ and two alkanes, which it binds too weakly or not at all. In rev-vdW-DF2, 7 differences between them of over 0.2 eV (0.61 on average) were 25% off, and 100% had the right sign. So rev-vdW-DF2 missed our pass mark (0.2 eV and 25%, with differences under 50% off and 85% right in sign). Trends between faces are barely tested. No measured case had a halogen, a precursor or a large ligand, or was on Mo or a compound.", "In all 26 whole reactions that were checked against tabulated enthalpies (of metal halides, carbonyls and RuO₄), all four methods put the way from the gaseous precursor to the film too far uphill, by a mean 1.6 to 1.9 eV a molecule (47% to 57% of the mean size). Their spread doesn't show this error, and how it's shared among the steps is unknown.", "A random 162 steps were searched again on PET-MAD alone, about three times as hard and from another seed. In rev-vdW-DF2 its top was over 0.1 eV lower (about 14% of a typical barrier) in 24, and that much higher in 11. Only 10 of the lower ones were converged saddles that lead to the products, and those were at most 0.5 eV lower.", "As a test of the program alone, VASP made r²SCAN+rVV10 single points on the same structures for 1099 steps of smaller fragments without spin. Its barriers differed from our DFT code's by a mean 0.004 eV (0.6% of their mean size), and by at most 0.03."], "outcome": "Its barrier is unknown, which doesn't show that the step is slow. The search with the potential found no path from these reactants to these products.", "notes": ["HCl* has no energy, as it relaxed to Cl* + H*.", "Whatever has over nine atoms other than H is in a wider cell than the rest. Each energy is taken against its own cell's clean slab."], "run_times": ["a search for a fragment's poses with the learned potential PET-MAD (144 atoms): 1,087 s on 16 vCPUs (AMD EPYC).", "a search for a step's saddles with the learned potential PET-MAD (145 atoms): 6,487 s on 16 vCPUs (AMD EPYC)."]}